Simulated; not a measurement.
{"formula": "Li2CrO4·2H2O", "space_group": "P2_12_12_1", "property": "relaxed structure and formation energy", "method": {"name": "r²SCAN", "program": "dft", "known_error": "On oxides and halides in our tests, it missed measured formation enthalpies by 0.07 eV per atom and volumes by 1% on average. Its competing phases and elements may have used any of our builds. Put on one zero, their energies agreed within 0.13 meV per atom in nine of ten, but about one magnetic run in fifty ended in another state."}, "notes": ["A learned potential took the relaxation's first steps, and DFT finished it. No distortion of lower symmetry was looked for, except any that an order of spins or orbitals brings, so the crystal may be unstable against one.", "The hull is built from a list of measured and predicted phases of these elements, in the same method. Most of those were relaxed by a learned potential and then loosely by DFT, which in a few left the potential's cell as it was.", "In our tests the cohesive energies of 22 transition metals missed by 0.4 eV per atom on average, and a compound carries its elements' errors in proportion.", "The formation energy leaves out zero-point energy, which matters with so much hydrogen.", "A label such as Li1 counts that element's sites, in the structure's order.", "The formation energy is relative to bcc Li, antiferromagnetic bcc Cr, O₂ molecules and H₂ molecules.", "Our list of phases has no other structure of this formula, so none was compared.", "In a chromate or an alkali metal's vanadate, the gap in r²SCAN can be too wide, as four were by 15 to 23% in our tests."], "structure": {"cell": {"a": 5.47, "b": 7.704, "c": 11.875}, "sites": [["Li", "4a", 0.0821, 0.2048, 0.0006], ["Li", "4a", 0.1783, 0.1359, 0.3724], ["Cr", "4a", 0.1759, 0.1175, 0.6343], ["O", "4a", 0.1189, 0.6608, 0.8524], ["O", "4a", 0.1668, 0.7004, 0.1396], ["O", "4a", 0.196, 0.6666, 0.3872], ["O", "4a", 0.2009, 0.6426, 0.6112], ["O", "4a", 0.2246, 0.0156, 0.5144], ["O", "4a", 0.2408, 0.0043, 0.2381], ["H", "4a", 0.161, 0.7028, 0.3107], ["H", "4a", 0.1765, 0.6745, 0.6897], ["H", "4a", 0.2369, 0.5182, 0.6145], ["H", "4a", 0.2423, 0.5443, 0.3786]], "relaxed_in": "r²SCAN", "before_relaxation": {"source": "a calculated one from the Materials Project", "space_group": "P2_12_12_1", "cell": {"a": 5.603, "b": 7.785, "c": 12.135}, "sites": [["Li", "4a", 0.0804, 0.2038, 0.0015], ["Li", "4a", 0.1775, 0.1384, 0.3721], ["Cr", "4a", 0.1763, 0.1178, 0.6347], ["O", "4a", 0.1171, 0.657, 0.8491], ["O", "4a", 0.1705, 0.6978, 0.1384], ["O", "4a", 0.1986, 0.6699, 0.3875], ["O", "4a", 0.2008, 0.6398, 0.6101], ["O", "4a", 0.2224, 0.0172, 0.5148], ["O", "4a", 0.2336, 0.0034, 0.2373], ["H", "4a", 0.1652, 0.7146, 0.3137], ["H", "4a", 0.175, 0.6713, 0.6877], ["H", "4a", 0.2386, 0.5151, 0.6136], ["H", "4a", 0.2473, 0.5488, 0.3741]]}}, "values": {"formation_energy_eV_per_atom": -1.634, "energy_above_hull_meV_per_atom": 2, "cohesive_energy_eV_per_atom": 4.18, "band_gap_eV": 3.35, "gap_is_direct": true, "least_direct_gap_eV": 3.35, "density_g_per_cm3": 2.2, "volume_Å3_per_atom": 9.62, "magnetic_order": "none", "dimensions_of_bonding": 3, "is_polar": false, "nearest_neighbours_Å": {"O–H": 0.97, "Cr–O": 1.61, "Li–O": 1.92}, "neighbours": {"Li1": "5 O at 2.01 to 2.12 Å [LiO₅ square pyramid]", "Li2": "4 O at 1.92 to 1.96 Å [LiO₄ tetrahedron, angles 103 to 116°]", "Cr": "4 O (1 at 1.61 and 3 at 1.65 Å) [CrO₄ tetrahedron]", "O1, O2 and O6": "1 Cr at 1.61 to 1.65 Å and 1 Li at 1.92 to 1.96 Å", "O3 and O4": "2 H at 0.97 to 0.98 Å (103 to 104° apart) and 2 Li at 2.04 to 2.12 Å (Li–O–Li 84 to 87°)", "O5": "1 Cr at 1.65 Å and 2 Li at 1.94 and 2.01 Å", "H1": "1 O at 0.97 Å, facing 1 O at 2.03 Å (O–H···O 159°)", "H2, H3 and H4": "1 O at 0.97 to 0.98 Å, facing 1 O at 1.78 to 1.96 Å (O–H···O 162 to 171°)"}, "shortest_distances_of_other_pairs_Å": {"Li–Li": 2.82, "Li–Cr": 3.11}, "lowest_mixture_of_other_formulas": [{"formula": "Li2CrO4", "space_group": "R-3", "share_of_atoms": 0.538, "formation_energy_eV_per_atom": -2.143, "structure_is_from": "the Materials Project"}, {"formula": "H2O", "space_group": "Cmc2_1", "share_of_atoms": 0.462, "formation_energy_eV_per_atom": -1.045, "structure_is_from": "the Materials Project"}], "energy_above_that_mixture_meV_per_atom": 2}, "measured": ["Measured: density 2.15 g/cm³ (orthorhombic).", "Measured: density 2.15 g/cm³ (298 K)."], "notes_on_the_results": {"notes": ["Through its 5 O, Li1 shares edges with 2 Li, and corners with 1 Li (Li–O–Li 114°) and 1 Cr. Through its 4 O, Li2 shares corners with 1 Li (Li–O–Li 114°) and 4 Cr. Through its 4 O, Cr shares corners with 5 Li.", "The relaxed crystal is itself among the listed phases, one from the Materials Project, and the Materials Project or the COD lists a sample in its space group.", "No moments survive from a start with parallel spins.", "The band gap is direct, at a point near k = (0.38, 0, 0). The conduction bands are as low at the zone-boundary point k = (0.5, 0, 0), to within 0.01 eV. Here k is in the reciprocal axes of the conventional cell."]}, "run_times": {"relaxation_and_ground_state": ["The learned potential PET-OMat, first guess at the structure, which DFT may not use (52 atoms): 19 s on 4 vCPUs (AMD EPYC).", "r²SCAN single point, 2 runs (52 atoms): 22 s (16 k-points, spin-polarised) and 29 s (80 k-points) on 16 vCPUs (AMD EPYC).", "r²SCAN relaxation (52 atoms, 16 k-points, 6 steps): 26 s on 16 vCPUs (AMD EPYC).", "r²SCAN single point with band energies, 2 runs (52 atoms, 24 k-points): 22 s (bands at 10 k-points) and 43 s (bands at 59 k-points) on 16 vCPUs (AMD EPYC).", "Together these used 39 vCPU-minutes."]}}